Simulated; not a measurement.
{"formula": "BaTaF7", "space_group": "Pa-3", "property": "point defect", "of": {"defect": "Hf on Ta's site"}, "method": {"name": "HSE06 supercell at one k-point, with the atoms held where r²SCAN left them after a search in PBEsol, and corrected for its size", "program": "VASP 6.6.1, with our DFT code for the band gap and the permittivities, and pydefect 0.10.1 for the correction"}, "notes": ["Charges from +1 to −1 were calculated, in a supercell of 72 atoms whose images lie 9.9 Å apart. There, at one mean-value k-point, away from Γ, VASP relaxed nine defect structures with PBEsol, and then, with r²SCAN, the best at each charge that the defect held. A relaxation stops, often at its first step in the second functional, once it is predicted to gain under 4 meV more in the first or 8 meV in the second, and that gain is counted. One that runs out of steps may have up to 50 meV left. The size correction (after Kumagai and Oba) uses a static permittivity of 10.0.", "Spin–orbit coupling is left out, though it is strong in the 5d shell of Hf, so any level or spin that involves that shell is less sure.", "The remaining notes are on the crystal's structure and ground state.", "The gap of a halide in r²SCAN is typically 25 to 35% too narrow, by our tests."], "caution": "Some of these results are doubtful; see the notes after them.", "structure": {"cell": {"a": 9.908}, "sites": [["Ba", "4a", 0, 0, 0], ["Ba", "4b", 0.5, 0.5, 0.5], ["Ta", "8c", 0.2234, 0.2234, 0.2234], ["F", "8c", 0.3358, 0.3358, 0.3358], ["F", "24d", 0.0529, 0.1178, 0.2561], ["F", "24d", 0.1008, 0.1348, 0.7747]], "relaxed_in": "r²SCAN", "starting_structure": "a calculated one from the Materials Project"}, "values": {"stable_charges": null, "transition_levels": null}, "ground_state": {"method": "r²SCAN", "program": "our DFT code", "energy_above_hull_meV_per_atom": 0, "magnetic_order": "none"}, "notes_on_the_results": {"notes": ["VASP then ran HSE06 on three of the defect's structures and on the perfect cell, with the atoms held. Those are the states that were stable in r²SCAN or might become so, with any other spin that lay lowest in PBEsol but that neither of the two could hold, and the hybrid hasn't tested any other charge. The valence-band top is the perfect cell's highest level, moved by r²SCAN's step from its k-point to the true top, and the gap of 8.1 eV is HSE06's by our DFT code. These values leave out spin–orbit coupling, which narrows the ground state's gap by 0.06 eV.", "Its levels in HSE06 aren't settled, since not every run finished soundly.", "Counting from the valence-band top, the study from r²SCAN's energies, in the same gap, has (0/−1) at 1.92 eV.", "These further numbers aren't settled. By HSE06's own states, at 0 and −1, (0/−1) lies 1.81 eV above the valence-band top.", "The remaining notes are on the crystal's structure and ground state.", "Learned potentials relaxed some other structures of this formula and put them higher, and DFT didn't calculate them, so one may still be lower."], "on_the_method": {"known_error": "Only two deep acceptors' levels were checked, which were 0.06 and 0.13 eV deeper than measured."}}, "run_times": {"this_property": ["Our DFT code, r²SCAN single point (72 atoms, 3×3×3 k-mesh): 11 s on 16 vCPUs (AMD EPYC).", "Our DFT code, HSE06 single point with band energies (72 atoms, 2×2×2 k-mesh, bands at 2 k-points): 5.7 min on 32 vCPUs (AMD EPYC).", "Our DFT code, r²SCAN single point with band energies (72 atoms, 3×3×3 k-mesh, bands at 4 k-points): 15 s on 16 vCPUs (AMD EPYC).", "Our DFT code, r²SCAN DFPT Γ-point phonons, permittivity and Born charges with their ground state (72 atoms, 3×3×3 k-mesh, further k-points of its own for the field's response): 5.8 min on 16 vCPUs (AMD EPYC).", "pydefect, finite-size charge corrections, 10 runs: 2 to 4 s each on 4 vCPUs (Intel Xeon), summing to 24 s.", "Its runs, timed or not, include those on the perfect crystal, and the semilocal search for the defect's structures."]}}